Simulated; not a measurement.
{"compound": "Dy(C5Me5)2(C5HMe4)", "formula": "C29H43Dy", "g_per_mol": 554.2, "ligands_with_charges_guessed_from_their_bond_lengths": {"C5Me5": "Cc1c(C)c(C)[c-](C)c1C, bound by 5 C", "C5HMe4": "Cc1c(C)c(C)[cH-]c1C, bound by 2 C"}, "crystal": "The start is a measured structure (at 88 K, Megan E. Fieser et al., 2013, doi:10.1021/ja400664s; COD 4119473). As it's used here, it's in P-1 and is made of molecules, with 4 C29H43Dy in a primitive cell.", "method": "Plane-wave PAW DFT in VASP 6.6.1, at 520 eV, without spin–orbit coupling. rev-vdW-DF2 relaxed the crystal, with its cell and in its starting symmetry unless a mode at Γ proved clearly unstable, and the free molecule. r²SCAN-D4, r²SCAN+rVV10 and, in all but the dearest crystals, PBE0-D4 are single points on those structures. The compound is taken to stay this crystal and to evaporate whole: melting, other crystal forms, the loss of a ligand and decomposition weren't calculated, so a value doesn't show that it can be sublimed. Each molecule is in a cube that keeps it over 9 Å from its images, with a dipole correction. The crystal's k-mesh is 2×1×1 for its energies, in a primitive cell of 9.9×14.3×17.6 Å, and repeats over at least 10.5 Å for its relaxation. PBE0's exact exchange is cut off at 7 Å in both phases. No larger or smaller molecule was tried in the vapour. Its vibrations weren't calculated, so it has no vapour pressure, and the crystal's stability is untested.", "known_errors": ["In a check against measurements, rev-vdW-DF2 met our marks for enthalpies and temperatures, but missed our mark for changes between like compounds. They're mostly halides, carbonyls, cyclopentadienyls and β-diketonates, with no amide or alkoxide. Some vibrations, single points and gases' shapes were redone after its first scores.", "On 69 measured crystals the enthalpy's mean error was 13% in rev-vdW-DF2, 13% in r²SCAN-D4, 19% in r²SCAN+rVV10 and 11% in PBE0-D4, with biases of +8%, +3%, +17% and +3%. Part of that is the measurements', as two of one compound differ by 13% on average, in the 39 that have several. In rev-vdW-DF2 the change between 92 like pairs was off by 14 kJ/mol (81% of its mean size), with the right sign in 40 of the 53 changes of 10 kJ/mol or more.", "On 29, the kelvins at which a measured pressure is reached were off by 8%, 12%, 8% and 12%, in that order of methods, and the pressures by a mean 1.0, 1.6, 1.0 and 1.7 powers of ten. For the 16 metal-organics, hypothetical packings included, log10 of the calculated pressure over the measured one averaged +1.2, +1.9, +0.1 and +2.4, and 9 M(acac)3's entropies of sublimation were 12 to 20% too high, which r²SCAN+rVV10's high enthalpies offset.", "Hypothetical packings were off by 24% in 25 enthalpies and 15% in 6 temperatures, in rev-vdW-DF2. The worst temperature, ZrBr4's, was off by -44%.", "A second DFT program, our DFT code, repeated 44 early crystals' static energies on the same structures. It differed by a mean 1.5% in r²SCAN+rVV10, but was always lower in rev-vdW-DF2: by 4 to 7% for compounds with carbon, and by up to 18% for halides.", "In small crystals, 680 eV (six tested) or finer grids (five) moved the static energies by 0.6% at most. Another 3 Å on the least vacuum and the mesh's least repeat (eleven) moved them by up to 0.3%, or 2% in SbI3. A larger cell for the vibrations moved six crystals' entropies by up to 1.6%, and their lowest optical modes by up to 7%, but in 39 whose first cell had forces of over 0.04 eV/Å it moved the entropy by up to 6%, and in 17 of those a low mode by 10 to 58%. ", "For a random 30 early molecules of over 35 atoms, a longer search of the gas's shapes, from another seed, gained at most 0.6 kJ/mol (0.3% of the static energy). "], "spin": {"net_unpaired_electrons": "0", "about": "No other spin of the crystal's own molecule was calculated. The 4f shell of Dy is held in the core, and isn't counted."}, "sublimation": [{"change": "Dy(C5Me5)2(C5HMe4), crystal → Dy(C5Me5)2(C5HMe4), gas", "static_energy_kJ_per_mol": {"rev-vdW-DF2": 158.8, "r²SCAN-D4": 139.5, "r²SCAN+rVV10": 166.3, "PBE0-D4": 129.0, "range": "37.3 kJ/mol, 25% of their mean size"}, "enthalpy_at_298_K_kJ_per_mol_guessed_as_2RT_less": {"rev-vdW-DF2": 153.8, "r²SCAN-D4": 134.6, "r²SCAN+rVV10": 161.4, "PBE0-D4": 124.0, "range": "37.4 kJ/mol, 26% of their mean size"}}], "parts_of_the_first_static_energy_kJ_per_mol": {"parting_the_rigid_molecules_in_rev-vdW-DF2": 167.6, "their_relaxing_in_the_gas_in_rev-vdW-DF2": -8.8, "the_D4_term_of_r²SCAN-D4": 96.3, "the_D4_term_of_PBE0-D4": 152.0}, "in_rev-vdW-DF2": {"mean_bonds_Å": {"measured": {"Dy–C": 2.656}, "relaxed_crystal": {"Dy–C": 2.647}, "gas": {"Dy–C": 2.65}}, "crystal": {"density_g_per_cm3": 1.495, "short_contacts_between_molecules_Å": {"C···H": 2.49, "H···H": 2.09, "C···C": 3.37}, "space_group": "P-1", "hall_symbol": "-P 1", "cell_Å_and_degrees": [9.941, 14.3, 17.58, 87.221, 89.249, 80.479], "fractional_sites": "Dy 0.7726 0.2594 0.8757; Dy 0.7331 0.7587 0.6332; C 0.4723 0.0995 0.8260; C 0.6074 0.0602 0.8444; C 0.4723 0.1867 0.7837; C 0.3468 0.0614 0.8505; C 0.6534 0.9690 0.8894; C 0.3446 0.2475 0.7547; C 0.9921 0.1308 0.7227; C 0.0200 0.0462 0.8974; C 0.9862 0.3529 0.7254; C 0.0836 0.2050 0.9970; C 0.0574 0.4018 0.8897; C 0.4440 0.2287 0.9706; C 0.4449 0.4256 0.8716; C 0.7122 0.1852 0.0653; C 0.6916 0.5140 0.9229; C 0.8512 0.3757 0.0528; C 0.6944 0.1220 0.8125; C 0.9922 0.1861 0.7931; C 0.0123 0.1477 0.8693; C 0.9929 0.2856 0.7940; C 0.0321 0.2227 0.9168; C 0.0204 0.3083 0.8699; C 0.5558 0.2872 0.9654; C 0.5545 0.3750 0.9234; C 0.6736 0.2716 0.0131; C 0.6692 0.4151 0.9463; C 0.7414 0.3523 0.0031; C 0.6091 0.2017 0.7738; C 0.6532 0.2845 0.7305; C 0.4785 0.5535 0.6752; C 0.6068 0.5359 0.6392; C 0.4826 0.6214 0.7314; C 0.3537 0.5130 0.6570; C 0.6498 0.4694 0.5766; C 0.3648 0.6562 0.7821; C 0.0024 0.7576 0.4844; C 0.9934 0.9261 0.6033; C 0.0045 0.5690 0.5787; C 0.9685 0.8392 0.7672; C 0.9996 0.6123 0.7569; C 0.5838 0.7563 0.4490; C 0.7236 0.9399 0.4715; C 0.3684 0.7495 0.5796; C 0.6340 0.0177 0.6358; C 0.4169 0.8998 0.7038; C 0.6932 0.5922 0.6734; C 0.9787 0.7518 0.5690; C 0.9697 0.8264 0.6209; C 0.9846 0.6644 0.6127; C 0.9661 0.7851 0.6963; C 0.9790 0.6844 0.6914; C 0.5728 0.8155 0.5178; C 0.6427 0.8932 0.5303; C 0.4812 0.8072 0.5800; C 0.5987 0.9301 0.6022; C 0.4994 0.8766 0.6330; C 0.6151 0.6457 0.7318; C 0.6626 0.7129 0.7844; H 0.3720 0.9906 0.8793; H 0.2793 0.0552 0.8022; H 0.2842 0.1082 0.8903; H 0.6043 0.9104 0.8702; H 0.6286 0.9747 0.9509; H 0.7645 0.9465 0.8848; H 0.3636 0.3128 0.7237; H 0.2710 0.2681 0.8011; H 0.2903 0.2084 0.7155; H 0.8994 0.1505 0.6877; H 0.0024 0.0541 0.7368; H 0.0798 0.1411 0.6858; H 0.1105 0.0234 0.9336; H 0.0274 0.9979 0.8501; H 0.9304 0.0340 0.9321; H 0.9104 0.4178 0.7318; H 0.9594 0.3194 0.6739; H 0.0860 0.3760 0.7144; H 0.1797 0.1537 0.9980; H 0.0123 0.1744 0.0358; H 0.1054 0.2700 0.0217; H 0.1314 0.4235 0.8477; H 0.1066 0.3972 0.9458; H 0.9701 0.4605 0.8898; H 0.4827 0.1519 0.9702; H 0.3717 0.2461 0.9232; H 0.3857 0.2421 0.0242; H 0.3842 0.4852 0.9011; H 0.3752 0.3784 0.8546; H 0.4864 0.4569 0.8195; H 0.6297 0.1760 0.1065; H 0.8039 0.1886 0.0988; H 0.7319 0.1189 0.0340; H 0.6092 0.5672 0.9460; H 0.6907 0.5272 0.8604; H 0.7888 0.5291 0.9447; H 0.8073 0.4289 0.0936; H 0.9312 0.4057 0.0209; H 0.9002 0.3130 0.0867; H 0.8013 0.0970 0.7994; H 0.6894 0.3412 0.7649; H 0.7359 0.2651 0.6889; H 0.5667 0.3274 0.7000; H 0.3752 0.4575 0.6150; H 0.2713 0.5679 0.6335; H 0.3107 0.4804 0.7083; H 0.5963 0.4077 0.5797; H 0.7602 0.4418 0.5792; H 0.6295 0.5037 0.5192; H 0.3977 0.6791 0.8368; H 0.3047 0.5993 0.7956; H 0.2921 0.7160 0.7561; H 0.1056 0.7202 0.4701; H 0.9947 0.8314 0.4619; H 0.9297 0.7241 0.4523; H 0.9109 0.9808 0.6233; H 0.0884 0.9375 0.6309; H 0.0067 0.9395 0.5418; H 0.0998 0.5572 0.5448; H 0.0111 0.5108 0.6225; H 0.9210 0.5613 0.5398; H 0.9365 0.8004 0.8182; H 0.9004 0.9085 0.7627; H 0.0725 0.8538 0.7783; H 0.0960 0.5627 0.7500; H 0.0065 0.6467 0.8110; H 0.9182 0.5686 0.7637; H 0.5023 0.7825 0.4072; H 0.5751 0.6818 0.4648; H 0.6815 0.7561 0.4187; H 0.6562 0.9998 0.4424; H 0.7660 0.8908 0.4275; H 0.8082 0.9689 0.4959; H 0.2908 0.7817 0.5372; H 0.3162 0.7470 0.6350; H 0.4043 0.6757 0.5644; H 0.5411 0.0656 0.6531; H 0.6888 0.0577 0.5940; H 0.6969 0.0036 0.6878; H 0.3183 0.9457 0.6899; H 0.4702 0.9392 0.7427; H 0.3928 0.8359 0.7350; H 0.8040 0.5741 0.6714; H 0.6724 0.7866 0.7594; H 0.5867 0.7309 0.8299; H 0.7616 0.6860 0.8116"}, "gas": {"Dy(C5Me5)2(C5HMe4)": {"search": "The learned potential OrbMol-v2 relaxed 40 shaken starts, with any groups turned, and no other isomer tried. DFT relaxed the shape that it has in the crystal's start, and the potential's lowest. They ended within 0.3 kJ/mol.", "ligand_atoms_at_bonding_distance": "Dy has 12 C", "dipole_D": 2.98, "structure_Å": "Dy 0.206 0.262 -0.080; C -2.164 -2.669 1.824; C -2.565 -1.352 1.552; C -0.770 -2.671 2.101; C -3.027 -3.893 1.779; C -3.950 -0.890 1.215; C 0.001 -3.905 2.452; C 0.123 2.338 3.093; C -2.173 2.912 0.963; C 2.916 2.219 1.498; C -0.853 3.365 -1.828; C 2.356 3.048 -1.456; C -1.115 -3.074 -1.164; C 2.033 -2.905 -0.529; C -1.906 -0.581 -2.905; C 3.202 -0.459 -2.109; C 0.777 0.862 -3.778; C -1.423 -0.505 1.677; C 0.303 2.387 1.603; C -0.725 2.665 0.657; C 1.546 2.357 0.898; C -0.123 2.839 -0.626; C 1.289 2.666 -0.472; C -0.196 -1.943 -1.497; C 1.207 -1.881 -1.251; C -0.541 -0.840 -2.336; C 1.737 -0.763 -1.970; C 0.659 -0.134 -2.663; C -0.291 -1.339 2.030; C 1.113 -0.900 2.306; H -4.090 -3.632 1.668; H -2.930 -4.498 2.698; H -2.766 -4.562 0.936; H -4.688 -1.214 1.969; H -4.303 -1.285 0.244; H -3.998 0.209 1.156; H 1.060 -3.700 2.669; H -0.025 -4.662 1.645; H -0.426 -4.399 3.343; H 1.083 2.188 3.608; H -0.563 1.543 3.434; H -0.291 3.293 3.461; H -2.393 3.996 0.977; H -2.463 2.513 1.946; H -2.844 2.463 0.212; H 3.619 1.723 0.809; H 2.907 1.640 2.434; H 3.351 3.208 1.735; H -1.240 4.381 -1.632; H -1.725 2.748 -2.108; H -0.200 3.432 -2.708; H 2.776 4.036 -1.191; H 1.968 3.129 -2.479; H 3.198 2.340 -1.469; H -2.104 -2.728 -0.830; H -0.711 -3.709 -0.366; H -1.266 -3.710 -2.057; H 2.409 -3.672 -1.231; H 1.455 -3.425 0.245; H 2.918 -2.459 -0.046; H -2.085 -1.183 -3.816; H -2.042 0.474 -3.190; H -2.703 -0.843 -2.190; H 3.724 -1.273 -2.641; H 3.712 -0.345 -1.136; H 3.373 0.464 -2.680; H 0.816 0.332 -4.748; H 1.691 1.466 -3.709; H -0.081 1.547 -3.828; H -1.518 0.554 1.922; H 1.746 -0.597 1.405; H 1.191 -0.051 3.001; H 1.707 -1.732 2.713"}}}, "run_times": ["r²SCAN single point on a molecule, to choose its spin, in VASP (73 atoms): 56 s on 32 vCPUs (Intel Xeon).", "rev-vdW-DF2 relaxation of a crystal and its cell in VASP (292 atoms): 3,937 s on 32 vCPUs (Intel Xeon).", "single points on a crystal, up to r²SCAN+rVV10, in VASP (292 atoms): 1,149 s on 32 vCPUs (Intel Xeon).", "single points on a crystal, up to PBE0, in VASP (292 atoms): 2,449 s on 32 vCPUs (Intel Xeon).", "rev-vdW-DF2 single point on a molecule in its crystal's shape, in VASP, 2 runs (73 atoms): 147 to 173 s each on 32 vCPUs (AMD EPYC).", "a search of a molecule's shapes, with the learned potential OrbMol-v2 (73 atoms): 428 s on 8 vCPUs (Intel Xeon).", "rev-vdW-DF2 relaxation of a molecule in VASP, 2 runs (73 atoms): 768 to 2,314 s each on 32 vCPUs (AMD EPYC, Intel Xeon).", "single points on a molecule, up to r²SCAN+rVV10, in VASP (73 atoms): 371 s on 32 vCPUs (AMD EPYC).", "single points on a molecule, up to PBE0, in VASP (73 atoms): 329 s on 32 vCPUs (AMD EPYC)."]}